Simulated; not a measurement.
{"formula": "Sc2RhPt5", "space_group": "Pbam", "property": "relaxed structure and formation energy", "method": {"name": "r²SCAN", "program": "our DFT code", "known_error": "On alloys and other crystals with few anions or none in our tests, it missed measured formation enthalpies by 0.05 eV per atom and volumes by 1.5% on average. Its competing phases and elements may have used any of our builds. Put on one zero, their energies agreed within 0.13 meV per atom in nine of ten, but about one magnetic run in fifty ended in another state."}, "notes": ["A learned potential took the relaxation's first steps, and DFT finished it. No distortion of lower symmetry was looked for, except any that an order of spins or orbitals brings, so the crystal may be unstable against one.", "The values with spin–orbit coupling rest on a further run, with no atom moved. All the others leave it out. In our tests on six compounds, our DFT code and VASP differed by 0.01 eV per atom on average in the coupling's effect on the formation energy.", "The hull is built from a list of measured and predicted phases of these elements, in the same method. Most of those were relaxed by a learned potential and then loosely by DFT, which in a few left the potential's cell as it was.", "In our tests the cohesive energies of 22 transition metals missed by 0.4 eV per atom on average, and a compound carries its elements' errors in proportion.", "The states at the Fermi level are averaged over about 0.1 eV.", "A label such as Pt1 counts that element's sites, in the structure's order.", "The formation energy is relative to hcp Sc (ferromagnetic in r²SCAN, unlike the real metal; the moments lower that metal by about 40 meV per Sc atom), fcc Rh and fcc Pt.", "Our list of phases has no other structure of this formula, so none was compared."], "values": {"formation_energy_eV_per_atom": -1.049, "energy_above_hull_meV_per_atom": 1, "cohesive_energy_eV_per_atom": 6.29, "band_gap_eV": 0.0, "states_at_fermi_level_per_eV_per_atom": 0.82, "unenhanced_sommerfeld_coefficient_mJ_per_K2_per_mol_of_atoms": 1.94, "density_g_per_cm3": 15.58, "volume_Å3_per_atom": 15.57, "magnetic_order": "none", "formation_energy_with_spin_orbit_eV_per_atom": -1.025, "band_gap_with_spin_orbit_eV": 0.0, "states_at_fermi_level_with_spin_orbit_per_eV_per_atom": 0.79, "dimensions_of_bonding": 3, "is_polar": false, "nearest_neighbours_Å": {"Sc–Pt": 2.77, "Sc–Rh": 2.78, "Pt–Pt": 2.79}, "neighbours": {"Sc": "10 Pt at 2.77 to 2.84 Å and 2 Rh at 2.78 Å [cuboctahedron]", "Rh": "4 Sc at 2.78 Å and 8 Pt (6 at 2.80 and 2 at 2.81 Å) [cuboctahedron]", "Pt1": "6 Pt (4 at 2.79 and 2 at 2.82 Å), 2 Rh at 2.81 Å and 4 Sc at 2.81 Å [cuboctahedron]", "Pt2": "4 Sc at 2.77 to 2.84 Å, 6 Pt (2 at 2.79, 2 at 2.80 and 2 at 2.82 Å) and 2 Rh at 2.80 Å [cuboctahedron]", "Pt3": "4 Sc (2 at 2.80 and 2 at 2.82 Å), 1 Rh at 2.80 Å and 7 Pt (2 at 2.80, 2 at 2.81 and 3 at 2.82 Å) [cuboctahedron]"}, "shortest_distances_of_other_pairs_Å": {"Sc–Sc": 3.9, "Rh–Rh": 3.95}, "lowest_mixture_of_other_formulas": [{"formula": "ScPt3", "space_group": "Pm-3m", "share_of_atoms": 0.5, "formation_energy_eV_per_atom": -1.119, "structure_is_from": "the Materials Project"}, {"formula": "ScRhPt2", "space_group": "P4/mmm", "share_of_atoms": 0.5, "formation_energy_eV_per_atom": -0.982, "structure_is_from": "OQMD"}], "energy_above_that_mixture_meV_per_atom": 1}, "structure": {"cell": {"a": 5.612, "b": 11.231, "c": 3.951}, "sites": [["Sc", "4g", 0.2446, 0.1235, 0], ["Rh", "2b", 0, 0, 0.5], ["Pt", "2d", 0, 0.5, 0.5], ["Pt", "4g", 0.2489, 0.3764, 0], ["Pt", "4h", 0.003, 0.7509, 0.5]], "relaxed_in": "r²SCAN", "before_relaxation": {"source": "a calculated one from the Alexandria database", "space_group": "Pbam", "cell": {"a": 5.658, "b": 11.318, "c": 3.975}, "sites": [["Sc", "4g", 0.2443, 0.1232, 0], ["Rh", "2b", 0, 0, 0.5], ["Pt", "2d", 0, 0.5, 0.5], ["Pt", "4g", 0.2483, 0.3761, 0], ["Pt", "4h", 0.0038, 0.7507, 0.5]]}}, "notes_on_the_results": {"notes": ["The relaxed crystal is itself among the listed phases, one from Alexandria.", "No lower state came from starting with parallel or opposed spins."]}, "run_times": {"relaxation_and_ground_state": ["The learned potential PET-MAD, first guess at the structure, which DFT may not use (16 atoms): 17 s on 4 vCPUs (AMD EPYC).", "Our DFT code, r²SCAN single point, 5 runs (16 atoms): from 22 s (160 k-points, light settings) to 37 s (192 k-points, light settings) on 4 vCPUs (Intel Xeon), summing to 2.5 min.", "Our DFT code, r²SCAN single point, 18 runs: from 8 s (16 atoms, 140 k-points, spin-polarised, light settings) to 1.7 min (32 atoms, 84 k-points, spin-polarised, light settings) on 16 vCPUs, summing to 6.4 min.", "Our DFT code, r²SCAN relaxation, 2 runs (16 atoms): 8 s (180 k-points, 4 steps) and 27 s (378 k-points, 3 steps) on 16 vCPUs.", "Our DFT code, r²SCAN single point with band energies (16 atoms, 180 k-points, bands at 179 k-points): 52 s on 16 vCPUs (Intel Xeon).", "Our DFT code, r²SCAN single point with density of states (16 atoms, 72 k-points, 576-point k-mesh for the density of states): 22 s on 16 vCPUs (Intel Xeon).", "Our DFT code, r²SCAN+SOC single point with density of states (16 atoms, 72 k-points, 576-point k-mesh for the density of states): 29 s on 16 vCPUs (AMD EPYC).", "Together these used 2.5 vCPU-hours."]}}